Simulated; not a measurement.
{"formula": "RhMoO4", "space_group": "I4_1md", "property": "magnetic ground state among collinear orders", "method": {"name": "r²SCAN+U (U = 2.7 eV on Mo)", "program": "dft", "known_error": "On oxides and halides with a U in our tests, it told rightly whether a magnet has a net moment or is an antiferromagnet in 158 of 184, missed measured ordered moments by 0.3 μB on average, and gave an order to 10 of 11 that really have none. Its competing phases and elements may have used any of our builds. Put on one zero, their energies agreed within 0.13 meV per atom in nine of ten, but about one magnetic run in fifty ended in another state."}, "notes": ["The moments are spins alone, and a site's is that within a sphere whose radius is about 0.4 of its atom's shortest bond. That holds only a third to three quarters of a 4d or 5d ion's spin.", "A label such as O1 counts that element's sites, in the structure's order.", "The gap in r²SCAN+U may be too narrow, but a U on Mo or W can also open a gap in a crystal that is really a metal.", "A U can give moments to a compound with one d electron that really has none, as it does the metal SrVO₃, and VO₂, whose ions really pair."], "caution": "Some of these results are doubtful; see the notes after them.", "values": {"magnetic_order": "antiferromagnetic", "kind_of_order_is_decided_in_this_method": true, "net_moment_μB_per_formula_unit": 0.0, "site_moments_μB": {"Rh": [0.06, -0.06, 0.0], "Mo": [0.69, -0.69], "O1": [0.05, -0.05], "O2": [0.04, -0.04]}, "list_of_orders": [{"order": "the ground state's order (spins opposed in 1/4 of the Mo–Mo pairs at 3.59 Å and half at 5.54 Å)", "energy_meV_per_magnetic_atom": -5.5}, {"order": "spins opposed in half of the Mo–Mo pairs at 3.59 Å and half at 5.54 Å", "energy_meV_per_magnetic_atom": -2.3}, {"order": "parallel spins", "energy_meV_per_magnetic_atom": 0}, {"order": "spins opposed in 3/4 of the Mo–Mo pairs at 3.59 Å and half at 5.54 Å", "energy_meV_per_magnetic_atom": 4.6}, {"order": "spins opposed in all of the Mo–Mo pairs at 3.59 Å and none at 5.54 Å", "energy_meV_per_magnetic_atom": 15.4}]}, "structure": {"cell": {"a": 6.477, "c": 6.234}, "sites": [["Rh", "4a", 0, 0, 0], ["Mo", "4a", 0, 0, 0.4927], ["O", "8b", 0, 0.1921, 0.2537], ["O", "8b", 0, 0.1999, 0.7506]], "relaxed_in": "r²SCAN+U (U = 2.7 eV on Mo)", "starting_structure": "a calculated one from the Alexandria database"}, "ground_state": {"method": "r²SCAN+U", "program": "dft", "energy_above_hull_meV_per_atom": 0}, "notes_on_the_results": {"notes": ["By their coarse meshes of k-points, the list's energies can be several meV off.", "Spins are opposed in 1/4 of the Mo–Mo pairs at 3.59 Å. The spins form (101) layers 1.1 to 3.4 Å apart, two up and two down.", "This is the lowest state found from 11 collinear starts. The list's distances and energies, per Mo, are from rougher runs with fewer k-points, on the structure relaxed from parallel spins. With the full k-points, and relaxed only where that promised a gain, this state lies 5.6 meV per Mo below parallel spins. Relaxing this order promised next to no gain, so its structure is the one to which the parallel start relaxed. The list leaves out further states, from +8.1 up. In the list, the state at 0 is a metal.", "The electrons with a U may settle in several states, and this is the lowest that a search found in this cell. A run that starts from free atoms' orbitals, with high parallel spins, ends instead in a metal. That lies 12 meV per atom above the lowest state that a search of the orbitals finds, with both on a starting guess that a learned potential had relaxed and DFT hadn't."]}}